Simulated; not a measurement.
{"formula": "La3Ga2", "space_group": "C2/c", "property": "electric field gradients and quadrupole couplings", "method": {"name": "r²SCAN", "program": "dft", "known_error": "In our tests on 74 crystals, none a known magnet or with a U, 83 quadrupole couplings lay typically 10% from the measured ones, but small ones can be far off, and in four salts with nearly degenerate d orbitals Fe's Mössbauer splittings were mostly 1.6 to 3 times too large."}, "notes": ["The gradients are for atoms at rest. Vzz is the tensor's principal value of largest size. A coupling is the size of eQVzz/h, for the isotope's tabulated quadrupole moment Q (Stone, IAEA, INDC(NDS)-0833, 2021). A site's number counts its element's sites in the structure's order.", "The gradients are those of the magnetic state, whose order, uneven filling of the orbitals or slight distortion can give a site a gradient or an asymmetry that the structure's symmetry forbids. Where it makes a site's atoms differ, the largest is given. An NQR line leaves out the hyperfine field of that order, which would split it."], "caution": "Some of these results are doubtful; see the notes after them.", "values": {"sites": {"La1": {"Vzz_1e21_V_per_m2": -17.6, "asymmetry": 0.26, "isotope": "139La", "quadrupole_coupling_size_MHz": 87.4, "highest_NQR_line_MHz": 18.6}, "La2": {"Vzz_1e21_V_per_m2": -13.9, "asymmetry": 0.3, "isotope": "139La", "quadrupole_coupling_size_MHz": 69.3, "highest_NQR_line_MHz": 14.7}, "Ga": {"Vzz_1e21_V_per_m2": -3.06, "asymmetry": 0.66, "Vzz_axis": "at 84° to its shortest bond (to Ga)", "isotope": "69Ga", "quadrupole_coupling_size_MHz": 12.6, "highest_NQR_line_MHz": 6.76}}}, "structure": {"cell": {"a": 8.347, "b": 8.468, "c": 8.462, "beta": 109.23}, "sites": [["La", "4e", 0, 0.1651, 0.25], ["La", "8f", 0.2041, 0.4554, 0.9865], ["Ga", "8f", 0.0982, 0.2121, 0.6554]], "relaxed_in": "r²SCAN", "starting_structure": "a guess, made by putting other elements into another crystal's structure, and relaxing or resizing it with learned potentials"}, "ground_state": {"method": "r²SCAN", "program": "dft", "energy_above_hull_meV_per_atom": 1, "magnetic_order": "ferromagnetic", "kind_of_order_is_decided_in_this_method": false}, "notes_on_the_results": {"notes": ["By Löwdin's projections, Ga's p orbital along the axis of Vzz holds 0.84 electrons, and the two across it 0.76 each on average. These counts move charge from anions to cations, so they compare only between sites with like neighbours, and to about 0.03 electron. In our tests an imbalance of under 0.2 electron followed the gradient poorly.", "At La1 and La2, a coarser mesh of k-points may change the gradient by up to a quarter, or by 0.04 × 10²¹ V/m² where it is small.", "The remaining notes are on the crystal's structure and ground state.", "Learned potentials relaxed some other structures of this formula and put them higher, and DFT didn't calculate them, so one may still be lower.", "The magnetic order is undecided, since a rougher run with opposed spins, which are slight within the atomic spheres, ended near or below parallel spins and wasn't followed up. DFT often gives a metal weak moments that the real one lacks, so this one's may not be real."]}, "run_times": {"this_property": ["r²SCAN single point with electric field gradients, 2 runs (10 atoms, spin-polarised): 1.8 min (720 k-points) and 2.8 min (1,400 k-points) on 16 vCPUs (AMD EPYC).", "r²SCAN single point (10 atoms, 300 k-points, spin-polarised): 63 s on 16 vCPUs (AMD EPYC).", "Together these used 91 vCPU-minutes."]}}